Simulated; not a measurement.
{"formula": "Ga2SbP", "space_group": "I-42d", "property": "point defect", "of": {"defect": "C on Sb's site"}, "method": {"name": "HSE06 supercell at one k-point, with the atoms held where r²SCAN left them after a search in PBEsol, and corrected for its size", "program": "VASP 6.6.1, with our DFT code for the band gap and the permittivities, and pydefect 0.10.1 for the correction"}, "notes": ["Charges from +1 to −1 were calculated, in a supercell of 48 atoms whose images lie 10.8 Å apart. There, at one mean-value k-point, away from Γ, VASP relaxed ten defect structures with PBEsol, and then, with r²SCAN, the best at each charge that the defect held. A relaxation stops, often at its first step in the second functional, once it is predicted to gain under 4 meV more in the first or 8 meV in the second, and that gain is counted. One that runs out of steps may have up to 50 meV left. The size correction (after Kumagai and Oba) uses a static permittivity of 14.0.", "Only the nearest neighbours are listed, so longer bonds may be left out.", "A shallow level's depth isn't the hybrid's own, since the model takes its mass and permittivity from the study in r²SCAN.", "The remaining notes are on the crystal's structure and ground state.", "The gap in r²SCAN is typically 20 to 30% too narrow, by our tests.", "With spin–orbit coupling a gap in r²SCAN is usually too narrow, so it needn't be nearer the real one than the gap without."], "caution": "Some of these results are doubtful; see the notes after them.", "values": {"host_band_gap_eV": 1.6, "stable_charges": [0, -1], "transition_levels": [{"charges": "0/-1", "above_valence_band_eV": 0.03, "below_conduction_band_eV": 1.57, "kind": "shallow acceptor"}]}, "structure": {"cell": {"a": 5.795, "c": 11.494}, "sites": [["Ga", "8d", 0.2872, 0.25, 0.125], ["Sb", "4a", 0, 0, 0], ["P", "4b", 0, 0, 0.5]], "relaxed_in": "r²SCAN", "starting_structure": "a calculated one from the Alexandria database"}, "ground_state": {"method": "r²SCAN", "program": "our DFT code", "energy_above_hull_meV_per_atom": 37, "magnetic_order": "none"}, "notes_on_the_results": {"notes": ["VASP then ran HSE06 on two of the defect's structures and on the perfect cell, with the atoms held. Those are the states that were stable in r²SCAN or might become so, and the hybrid hasn't tested any other charge. The valence-band top is the perfect cell's highest level, moved by r²SCAN's step from its k-point to the true top, and the gap of 1.6 eV is HSE06's by our DFT code. These values leave out spin–orbit coupling, which narrows the ground state's gap by 0.10 eV.", "As the Fermi level rises through the gap, the defect's charge goes from 0 to −1. (0/−1) is shallow: no deeper state of its hole was found, and a hydrogen-like model with a calculated band mass of 0.39 free-electron masses binds it by roughly 0.027 eV. No positive state was found to be stable in the gap.", "Counting from the valence-band top, the study from r²SCAN's energies, in the same gap, has (0/−1) shallow, about 0.027 eV from the valence-band top by a hydrogen-like model.", "At a charge of −1, it has 4 Ga at 2.09 Å, where Sb had 4 Ga at 2.63 Å.", "In HSE06 some of the charge is in a band at a charge of 0, so that state is left out.", "These further numbers aren't settled. A state at a charge of 0 isn't counted, since some of the charge is in a band. If it is counted, then by HSE06's own states, at 0 and −1, (0/−1) lies 0.04 eV above the valence-band top. The energy of so spread a hole depends on the cell. At its one k-point, the perfect crystal's highest filled level lies 0.27 eV below the valence-band top, and the hole gains up to 0.11 eV by exchange with itself."], "on_the_method": {"known_error": "Only two deep acceptors' levels were checked, which were 0.06 and 0.13 eV deeper than measured."}}, "run_times": {"this_property": ["Our DFT code, r²SCAN single point (8 atoms, 75 k-points): 10 s on 4 vCPUs (Intel Xeon Platinum 8259CL).", "Our DFT code, HSE06 single point with band energies (8 atoms, 75 k-points, bands at 3 k-points): 62 s on 16 vCPUs (Intel Xeon).", "Our DFT code, r²SCAN single point with band energies (8 atoms, 5×5×5 k-mesh, bands at 4 k-points): 13 s on 4 vCPUs (Intel Xeon Platinum 8259CL).", "Our DFT code, r²SCAN DFPT Γ-point phonons, permittivity and Born charges with their ground state (8 atoms, 147 k-points, 9×9×9 k-mesh for the density and further k-points of its own for the field's response): 66 s on 16 vCPUs (AMD EPYC).", "pydefect, finite-size charge corrections, 10 runs: 2 to 3 s each on 4 vCPUs (Intel Xeon), summing to 24 s.", "Its runs, timed or not, include those on the perfect crystal, and the semilocal search for the defect's structures."]}}